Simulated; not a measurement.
{"formula": "ZnVO3", "space_group": "P-1", "property": "band gap", "method": {"name": "HSE06, without phonons or spin–orbit coupling", "program": "dft", "known_error": "In our tests on seven magnetic oxides of Ti or V, HSE06's gap was 0.9 to 2.2 eV wider than the measured one."}, "notes": ["The least direct gap is taken within one spin.", "HSE06's band edges were sought on its k-mesh, at points where the ground state's bands lie at or near their edges, and where its own levels pointed to a narrower gap. So a place that symmetry doesn't fix is usually taken from those bands, and is only rough.", "Excitations within a partly filled d shell can absorb light far below this gap.", "Coordinates of k are in the reciprocal axes of the conventional cell.", "The remaining notes are on the crystal's structure and ground state.", "r²SCAN+U can choose the wrong magnetic order, or give one to a crystal that really has none.", "A U can give moments to a compound with one d electron that really has none, as it does the metal SrVO₃, and VO₂, whose ions really pair.", "With a U, an order of the d orbitals can distort a crystal far more than it really does."], "caution": "The crystal's structure or ground state is in some doubt; see the notes after the results.", "values": {"band_gap_eV": 2.74, "gap_type": "indirect", "valence_top_at": "near k = (−0.4, 0.52, 0.34)", "conduction_bottom_at": "zone-boundary point k = (0.5, −0.5, 0)", "least_direct_gap_eV": 2.84, "least_direct_gap_at": "near k = (−0.33, 0.45, 0.32)", "sizes_of_the_largest_moments_within_atomic_spheres_μB": {"V": 0.77}}, "structure": {"cell": {"a": 4.925, "b": 5.081, "c": 5.422, "alpha": 96.04, "beta": 113.23, "gamma": 117.38}, "sites": [["Zn", "2i", 0.2326, 0.1368, 0.3906], ["V", "2i", 0.3058, 0.6642, 0.9563], ["O", "2i", 0.1335, 0.4384, 0.2168], ["O", "2i", 0.242, 0.2747, 0.754], ["O", "2i", 0.4864, 0.0783, 0.2212]], "relaxed_in": "r²SCAN+U (U = 1 eV on V)", "starting_structure": "a calculated one from the Open Quantum Materials Database"}, "ground_state": {"method": "r²SCAN+U", "program": "dft", "energy_above_hull_meV_per_atom": 16, "band_gap_eV": 1.18, "magnetic_order": "ferromagnetic", "kind_of_order_is_decided_in_this_method": false}, "notes_on_the_results": {"notes": ["Both edges belong to the majority spin.", "The remaining notes are on the crystal's structure and ground state.", "The crystal's relaxation began in space group R-3 with 10 atoms in the primitive cell, and didn't keep that symmetry.", "Another structure of this formula, one built by analogy with a form of MgVO₃, in space group Cmcm, lies 11 meV per atom below the crystal.", "The magnetic order is undecided, since the lowest states are too close to rank with confidence."]}, "run_times": {"this_property": ["HSE06 single point with band energies (10 atoms, 80 k-points, bands at 11 k-points, spin-polarised): 29 s on 16 vCPUs (AMD EPYC)."]}}